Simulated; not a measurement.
{"series": "Pt in the voids of amorphous diborides", "what_changes": "the metal", "about": "These values are gathered from the members' own records, and the series may have further members that aren't given here. A pair of members is compared in the methods that have both. The methods disagree on it if two put it in opposite orders, each by more than any stated margin, and it's otherwise too close to tell if one is within that margin. Signs are counted likewise. A percentage is null where the mean size is within the margin. Agreement between methods doesn't show that they're right.", "quantities": [{"quantity": "the mean solution energy of an extra atom that was put into a void, against its element, in eV", "methods_and_checks": ["Plane-wave PAW DFT, on paths that a learned potential proposed, in cells of 100 to 120 atoms that learned potentials quenched. The other methods are single points on them, and PBEsol's and RPBE's are scaled to their own volumes. This missed its check. It rests on three loose measurements of Cu's activation energy, with a mark of 25% on average. The last probably includes the energy of solution, and our mean top over the element is 58% under it. We found no value that we could use for amorphous Ta–N, Ta–Si–N, Ti–Si–N, W–N or a carbide. In 32 scored cases in metallic glasses the same barrier was on average 53% off, and too low in all. So these single hops' barriers and rates shouldn't be taken for those of long-range diffusion. No solution energy was checked. Sites differ, so in nitrides and carbides a case's mean solution energy has a standard error of about 0.24 eV (34% of its typical size), and its mean barrier one of 0.23 eV (18%). In other hosts those are 0.16 eV (26%) and 0.18 eV (16%)."], "members": [{"member": "amorphous TiB₂"}, {"member": "amorphous ZrB₂", "note": "In 2 of 6 places it took a host atom's site.", "r²SCAN": -0.88, "PBEsol": -0.93, "RPBE": -0.78}, {"member": "amorphous TaB₂", "note": "In 3 of 6 places it took a host atom's site. Its record has doubts on 1 of 6 places.", "PBEsol": 0.09, "RPBE": 0.26}]}, {"quantity": "the mean barrier of the lowest single hop that was found from where it came to rest, in eV", "methods_and_checks": ["Plane-wave PAW DFT, on paths that a learned potential proposed, in cells of 100 to 120 atoms that learned potentials quenched. The other methods are single points on them, and PBEsol's and RPBE's are scaled to their own volumes. This missed its check. It rests on three loose measurements of Cu's activation energy, with a mark of 25% on average. The last probably includes the energy of solution, and our mean top over the element is 58% under it. We found no value that we could use for amorphous Ta–N, Ta–Si–N, Ti–Si–N, W–N or a carbide. In 32 scored cases in metallic glasses the same barrier was on average 53% off, and too low in all. So these single hops' barriers and rates shouldn't be taken for those of long-range diffusion. No solution energy was checked. Sites differ, so in nitrides and carbides a case's mean solution energy has a standard error of about 0.24 eV (34% of its typical size), and its mean barrier one of 0.23 eV (18%). In other hosts those are 0.16 eV (26%) and 0.18 eV (16%)."], "members": [{"member": "amorphous TiB₂", "note": "In 3 of 6 places it took a host atom's site. Its record has doubts on 4 of 6 places.", "r²SCAN": 1.89, "PBEsol": 2.0, "RPBE": 1.8}, {"member": "amorphous ZrB₂", "note": "In 2 of 6 places it took a host atom's site.", "r²SCAN": 2.19, "PBEsol": 2.33, "RPBE": 2.13}, {"member": "amorphous TaB₂", "note": "In 3 of 6 places it took a host atom's site. Its record has doubts on 1 of 6 places.", "r²SCAN": 2.0, "PBEsol": 1.89, "RPBE": 1.84}], "agreement": {"margin": 0.05, "all methods": {"on_each_member's_sign": {"agree": 3, "disagree": 0}, "on_each_pair's_order": {"agree": 2, "disagree": 1}}, "PBEsol against r²SCAN": {"on_each_member's_sign": {"agree": 3, "disagree": 0}, "on_each_pair's_order": {"agree": 2, "disagree": 1}, "mean_difference": 0.0467, "mean_absolute_difference_as_percent_of_the_mean_size": 5.9, "mean_absolute_difference_in_changes_between_members_as_percent_of_their_mean_size": 83.3}, "RPBE against r²SCAN": {"on_each_member's_sign": {"agree": 3, "disagree": 0}, "on_each_pair's_order": {"agree": 2, "disagree": 0, "too_close_to_tell": 1}, "mean_difference": -0.103, "mean_absolute_difference_as_percent_of_the_mean_size": 5.1, "mean_absolute_difference_in_changes_between_members_as_percent_of_their_mean_size": 33.3}}}, {"quantity": "the mean energy at that hop's top, against the guest's element, in eV", "methods_and_checks": ["Plane-wave PAW DFT, on paths that a learned potential proposed, in cells of 100 to 120 atoms that learned potentials quenched. The other methods are single points on them, and PBEsol's and RPBE's are scaled to their own volumes. This missed its check. It rests on three loose measurements of Cu's activation energy, with a mark of 25% on average. The last probably includes the energy of solution, and our mean top over the element is 58% under it. We found no value that we could use for amorphous Ta–N, Ta–Si–N, Ti–Si–N, W–N or a carbide. In 32 scored cases in metallic glasses the same barrier was on average 53% off, and too low in all. So these single hops' barriers and rates shouldn't be taken for those of long-range diffusion. No solution energy was checked. Sites differ, so in nitrides and carbides a case's mean solution energy has a standard error of about 0.24 eV (34% of its typical size), and its mean barrier one of 0.23 eV (18%). In other hosts those are 0.16 eV (26%) and 0.18 eV (16%)."], "members": [{"member": "amorphous TiB₂"}, {"member": "amorphous ZrB₂", "note": "In 2 of 6 places it took a host atom's site.", "r²SCAN": 1.31, "PBEsol": 1.4, "RPBE": 1.34}, {"member": "amorphous TaB₂", "note": "In 3 of 6 places it took a host atom's site. Its record has doubts on 1 of 6 places.", "r²SCAN": 2.28, "PBEsol": 1.98, "RPBE": 2.1}]}]}